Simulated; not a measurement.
{"title": "On CoCl₂(10-14), one Co atom takes 2 PEt₃", "sort": "ligand addition", "process": "A model of a step in thermal atomic layer etching. Materials and reagents are varied systematically, so this pair needn't be a known or workable etch.", "surface": "CoCl₂(10-14). The reacting atom is one of the top Co atoms, chosen for its low coordination. It starts with 5 Cl as neighbours, of which no Cl is terminal.", "notation": "Each energy is that of its equation's right side less the left, so it's negative where energy is released. What isn't in square brackets is a gas. PEt₃ is triethylphosphine.", "series": [{"series": "On chlorides, heavier halides and chlorinated surfaces, a metal atom takes 2 PEt₃", "what_changes": "the surface", "here": "CoCl₂(10-14)"}, {"series": "On the (10-14) face of a dichloride of the CdCl₂ type, a metal atom takes 2 PEt₃", "what_changes": "the compound", "here": "CoCl₂"}, {"series": "On CoCl₂(10-14), one Co atom takes 2 of a neutral base", "what_changes": "the ligand", "here": "PEt₃"}, {"series": "On CoCl₂(10-14), one Co atom takes one PEt₃ after another", "what_changes": "their number", "here": 2}], "method": {"slab": "The slab was cut from the crystal, at r²SCAN+rVV10's lattice, as a stoichiometric and nonpolar one whose ending the learned potential PET-MAD chose. Both its sides were relaxed in r²SCAN+rVV10 before its lowest atoms were held. Its ions start in high spin, all parallel. The searches for lower electronic states keep that order, and no Hubbard U is used. For this record DFT relaxed all but the 18 held atoms of the slab's 72 (Co₂₄Cl₄₈), in a periodic cell of 12.70 by 12.70 Å at 67° (1.49 nm²) that is 27.5 Å high.", "dft": "Plane-wave PAW DFT in our DFT code, with a cutoff of 570 eV (around which the plane waves fade out), the Γ point alone, Gaussian smearing of 0.02 eV and a dipole correction. Each gas is one molecule in a box, at the same cutoff. Structures were converged on r²SCAN+rVV10's own forces, to 0.03 eV/Å unless a doubt says otherwise, by our optimiser, in which a learned potential only chooses the next point. Each energy is then a single point with a search for lower electronic states, magnetic ones included. The values in HSE06-D3(BJ), rev-vdW-DF2, RPBE and ωB97M-V are such single points on r²SCAN+rVV10's structures, and not those methods' own minima or saddles. RPBE has no dispersion term, so can put a state that dispersion binds, as it does a large adsorbed molecule, far too high.", "search": "Each changed surface was searched with the potential PET-MAD-S 1.6, learned from r²SCAN without spin, with D3(BJ) added, in 336 to 768 relaxations from random starts, short hot dynamics, ligands placed anew and hops of anions. That potential was shown Mg in place of Co, and Zn for the reacting atom, and in a second search Co itself there, for low spin. The lowest forms were then annealed and ranked again by a second learned potential, for further starts. Only forms in which every ligand is whole and bonded to the reacting atom, and no other metal atom has moved by over 1.6 Å, were counted. Those counts include a deeper search, from new starts and with more moves of anions, for the surface with 2 PEt₃ on its Co atom and the surface without its Co atom and 2 Cl. The vacancy was also searched without the limit on moves, which gained 0.1 eV at most. Molecules' shapes and spins were searched with the learned potential OrbMol-v2. DFT relaxed the lowest one or few of each, and its own lowest is given. A lower form may exist.", "crystal": "The bulk crystal is CoCl₂ in the space group R-3m, relaxed in r²SCAN+rVV10, with a 7×7×7 mesh of k-points. It starts as a ferromagnet, and its largest moment in μB ends at 2.7 in HSE06-D3(BJ), 2.5 in RPBE, 2.5 in rev-vdW-DF2, 2.6 in r²SCAN+rVV10 and 2.7 in ωB97M-V."}, "known_errors": ["This sort of step hasn't been checked against measurements on surfaces.", "A search with twice the effort and another seed led DFT to a form of one of the changed surfaces over 0.1 eV lower in 11 of 46 repeated cases (by up to 1.33 eV). Those repeats were made without any deeper search. On halides, slabs with 1.5 to 2.1 times the atoms changed 12 cases' energies by 0.076 eV on average (2.1% of their mean size), and by at most 0.22. VASP, on the same structures and where it found the same total moments, changed 26 cases' energies by 0.035 eV on average (1.3% of their mean size), and by at most 0.18. A finer k-mesh changed 24 cases' energies by 0.007 eV on average (0.2% of their mean size), and by at most 0.08.", "With two or more ligands on the atom, one search alone can miss a far lower form. ", "Molecules and crystals passed our check of the changes between like cases, against measured or tabulated enthalpies, which include the vibrations that these energies lack. r²SCAN+rVV10's mean errors, with their shares of the enthalpies' mean size, were 0.17 eV (5%) for 19 sublimations of halides, 0.10 eV (9%) for 13 gaseous dimers and adducts, 0.31 eV (33%) for 9 gas reactions that each exchange two to four F for Cl (half of it from InF₃ alone) and 0.33 eV (35%) for 4 reactions that form gaseous acetylacetonates. In the first two groups its values mostly lie above the enthalpies. On r²SCAN+rVV10's structures the four shares were 4, 8, 50 and 52% in HSE06-D3(BJ); 11, 10, 39 and 46% in rev-vdW-DF2; 43, 42, 41 and 53% in RPBE; 4, 5, 35 and 24% in ωB97M-V.", "Energies are electronic ones, extrapolated to no smearing, with no zero-point, thermal or entropy terms and no spin–orbit coupling. They hold for this slab and coverage, and the slab's size wasn't varied for this case.", "These are differences between minima. No barrier was calculated, nor any decomposition of the ligands, and each gas is the one written molecule, though some would condense or form larger ones."], "doubts": ["Some of these results are doubtful; see the notes after them."], "values": [{"quantity": "energy to take up the last ligand", "definition": "[the surface with 1 PEt₃ on its Co atom] + PEt₃ → [the surface with 2 PEt₃ on its Co atom]", "eV": {"r²SCAN+rVV10": -0.68, "HSE06-D3(BJ)": -0.6, "rev-vdW-DF2": -0.8, "RPBE": 0.19}, "agreement": "The 3 methods with dispersion agree on the sign, and span 0.20 eV, or 29% of r²SCAN+rVV10's value. RPBE, without dispersion, has the opposite sign to r²SCAN+rVV10."}, {"quantity": "energy for the atom to leave with its ligands", "definition": "[the surface with 2 PEt₃ on its Co atom] → [the surface without its Co atom and 2 Cl] + CoCl₂(PEt₃)₂", "eV": {"r²SCAN+rVV10": 1.93, "HSE06-D3(BJ)": 2.21, "rev-vdW-DF2": 1.48, "RPBE": -0.87, "ωB97M-V": 2.39}, "agreement": "The 4 methods with dispersion agree on the sign, and span 0.91 eV, or 47% of r²SCAN+rVV10's value. RPBE, without dispersion, has the opposite sign to r²SCAN+rVV10."}, {"quantity": "energy for the atom to leave as its plain halide", "definition": "[the starting surface] → [the surface without its Co atom and 2 Cl] + CoCl₂", "eV": {"r²SCAN+rVV10": 2.85, "HSE06-D3(BJ)": 3.03, "rev-vdW-DF2": 2.12, "RPBE": 0.88, "ωB97M-V": 3.11}, "agreement": "The 4 methods with dispersion agree on the sign, and span 0.99 eV, or 35% of r²SCAN+rVV10's value. RPBE, without dispersion, has the same sign as r²SCAN+rVV10."}, {"quantity": "energy of the whole removal from this site", "definition": "[the starting surface] + 2 PEt₃ → [the surface without its Co atom and 2 Cl] + CoCl₂(PEt₃)₂", "eV": {"r²SCAN+rVV10": -0.39, "HSE06-D3(BJ)": -0.03, "rev-vdW-DF2": -0.91, "RPBE": -1.16, "ωB97M-V": 0.27}, "agreement": "The 4 methods with dispersion disagree on the sign, and span 1.18 eV, at least twice the size of r²SCAN+rVV10's value. RPBE, without dispersion, has the same sign as r²SCAN+rVV10."}, {"quantity": "energy of the whole removal from the bulk crystal", "definition": "[one Co atom's share of the bulk crystal] + 2 PEt₃ → CoCl₂(PEt₃)₂", "eV": {"r²SCAN+rVV10": -0.93, "HSE06-D3(BJ)": -0.7, "rev-vdW-DF2": -1.15, "RPBE": -1.26, "ωB97M-V": -0.46}, "agreement": "The 4 methods with dispersion agree on the sign, and span 0.69 eV, or 74% of r²SCAN+rVV10's value. RPBE, without dispersion, has the same sign as r²SCAN+rVV10."}], "notes": ["For the surface with 1 PEt₃ on its Co atom, a form whose total moment is 2 μB smaller lies only 0.28 eV higher in r²SCAN+rVV10. The other methods didn't calculate it.", "With 2 PEt₃, a form with a ligand on a neighbouring atom may lie lower.", "For the surface with 2 PEt₃ on its Co atom, a form whose total moment is 2 μB smaller lies only 0.27 eV higher in r²SCAN+rVV10. The other methods didn't calculate it.", "With 2 PEt₃, the Co atom has moved 2.0 Å from its site, and is already partly removed.", "For CoCl₂(PEt₃)₂, a form whose total moment is 2 μB smaller lies only 0.11 eV higher in r²SCAN+rVV10. The other methods didn't calculate it.", "In rev-vdW-DF2 a slab has next to no gap where r²SCAN+rVV10 gives it one, so those values are less sure.", "HSE06-D3(BJ)'s values are less sure, since the program warned of the starting surface, the surface with 1 PEt₃ on its Co atom, the surface with 2 PEt₃ on its Co atom and the surface without its Co atom and 2 Cl (dispersion reference change).", "D3's coefficients for Co switch near these structures, by a step of about 0.05 eV for each such atom, so HSE06-D3(BJ)'s values, and any that build on them, are less sure."], "states": {"about": "All of these are r²SCAN+rVV10's, unless a key names another method. An atom's number is its place in the cell, and a bonded neighbour is any atom within about 1.3 times the sum of the covalent radii. Atoms' moments are Hirshfeld's. A slab's gap and edges are those of the whole thin slab at its k-points, surface states and underside included, so they aren't the material's own. Where a molecule has no bound empty level, its LUMO is a state of its box. The dipole is the whole cell's, and is positive where its positive end is on top. Numbers differ from state to state. Positions are those of the reacting atom, its ligands and their bonded neighbours, or of the atoms around a vacancy, with the vacuum along +z.", "each": [{"state": "the starting surface", "formula": "Co₂₄Cl₄₈", "bonded_neighbours_Å": {"Co15": "Cl63 2.32, Cl62 2.32, Cl44 2.35, Cl60 2.49, Cl45 2.49"}, "bonds_that_tie_it_to_the_surface_Å": {"Co15": [2.32, 2.32, 2.35, 2.49, 2.49]}, "bader_charges_e": {"Co15": 1.21}, "moments_muB": {"cell": 72.0, "Co15": 2.64, "sizes on the other Co": "2.62 to 2.64"}, "gap_eV": {"r²SCAN+rVV10": 1.56, "HSE06-D3(BJ)": 3.9}, "band_edges_from_the_vacuum_eV": {"r²SCAN+rVV10": {"highest_filled": -6.66, "lowest_empty": -5.1}, "HSE06-D3(BJ)": {"highest_filled": -7.62, "lowest_empty": -3.72}}, "dipole_e_Å": 0.01, "positions_Å": "Co15 14.56 9.95 13.64; Cl44 14.70 9.74 11.30; Cl45 14.06 7.51 13.74; Cl60 17.00 9.46 13.74; Cl62 15.25 12.11 14.14; Cl63 12.31 10.15 14.15"}, {"state": "the surface with 1 PEt₃ on its Co atom", "formula": "Co₂₄PC₆H₁₅Cl₄₈", "other_starts_relaxed_by_dft_lie_higher_by_eV": [0.01, 0.01, 0.01, 0.28, 0.29, 0.33], "bonded_neighbours_Å": {"Co15": "P73 2.39, Cl63 2.41, Cl62 2.42, Cl44 2.51, Cl60 2.54, Cl45 2.55"}, "bonds_that_tie_it_to_the_surface_Å": {"Co15": [2.41, 2.42, 2.51, 2.54, 2.55]}, "ligands'_bonds_to_metal_atoms_Å": ["PEt₃: P73–Co15 2.39"], "rise_from_its_starting_place_Å": 0.35, "bader_charges_e": {"Co15": 1.12, "P73": 1.64, "sum over the ligands": 0.24}, "moments_muB": {"cell": 72.0, "Co15": 2.59, "sizes on the other Co": "2.62 to 2.64"}, "gap_eV": {"r²SCAN+rVV10": 1.13, "HSE06-D3(BJ)": 3.22}, "dipole_e_Å": 0.83}, {"state": "the surface with 2 PEt₃ on its Co atom", "formula": "Co₂₄P₂C₁₂H₃₀Cl₄₈", "other_starts_relaxed_by_dft_lie_higher_by_eV": [0.03, 0.07, 0.12, 0.17, 0.18, 0.27, 0.4, 0.48], "bonded_neighbours_Å": {"Co15": "Cl45 2.27, Cl60 2.28, P95 2.35, P73 2.37"}, "bonds_that_tie_it_to_the_surface_Å": {"Co15": [2.27, 2.28]}, "ligands'_bonds_to_metal_atoms_Å": ["PEt₃: P73–Co15 2.37", "PEt₃: P95–Co15 2.35"], "rise_from_its_starting_place_Å": 1.92, "bader_charges_e": {"Co15": 0.96, "P73": 1.63, "P95": 1.6, "sum over the ligands": 0.46}, "moments_muB": {"cell": 72.0, "Co15": 2.52, "sizes on the other Co": "2.62 to 2.64"}, "gap_eV": {"r²SCAN+rVV10": 1.34, "HSE06-D3(BJ)": 3.39}, "band_edges_from_the_vacuum_eV": {"r²SCAN+rVV10": {"highest_filled": -4.48, "lowest_empty": -3.15}, "HSE06-D3(BJ)": {"highest_filled": -5.43, "lowest_empty": -2.03}}, "dipole_e_Å": 1.77, "positions_Å": "Co15 14.23 10.51 15.56; Cl45 12.21 9.96 14.68; Cl60 15.23 12.06 14.22; P73 13.46 12.06 17.18; C74 12.20 13.06 16.32; C75 11.61 14.25 17.07; C76 14.61 13.27 17.94; C77 15.30 14.22 16.97; C78 12.58 11.41 18.66; C79 11.38 10.53 18.33; H80 12.67 13.39 15.38; H81 11.42 12.36 16.01; H82 10.83 14.71 16.47; H83 12.36 15.02 17.27; H84 11.16 13.95 18.02; H85 15.35 12.70 18.51; H86 14.02 13.83 18.67; H87 15.99 13.70 16.31; H88 15.87 14.97 17.53; H89 14.59 14.75 16.33; H90 12.28 12.27 19.27; H91 13.32 10.86 19.25; H92 10.59 11.11 17.83; H93 10.95 10.11 19.24; H94 11.64 9.72 17.66; P95 15.35 8.87 16.81; C96 16.45 7.52 16.23; C97 16.76 6.43 17.26; C98 14.16 8.04 17.93; C99 13.18 7.11 17.22; C100 16.41 9.78 18.01; C101 17.42 10.72 17.33; H102 16.00 7.09 15.33; H103 17.36 8.00 15.89; H104 17.51 5.77 16.84; H105 15.88 5.83 17.49; H106 17.16 6.84 18.19; H107 13.62 8.83 18.46; H108 14.74 7.50 18.68; H109 12.54 7.66 16.53; H110 12.53 6.61 17.95; H111 13.69 6.34 16.64; H112 16.92 9.05 18.64; H113 15.74 10.35 18.66; H114 18.09 10.17 16.67; H115 18.03 11.24 18.07; H116 16.91 11.47 16.72"}, {"state": "PEt₃", "formula": "PC₆H₁₅", "other_starts_relaxed_by_dft_lie_higher_by_eV": [0.1], "bader_charges_e": {"P1": 1.51}}, {"state": "the surface without its Co atom and 2 Cl", "formula": "Co₂₃Cl₄₆", "other_starts_relaxed_by_dft_lie_higher_by_eV": [0.93], "bonded_neighbours_Å": {"Cl43": "Co7 2.34, Co23 2.34", "Cl59": "Co10 2.22, Co23 2.44", "Cl60": "Co16 2.22, Co7 2.44", "Co23": "Cl43 2.34, Cl53 2.43, Cl59 2.44, Cl56 2.50, Cl50 2.50, Cl48 2.52", "Co7": "Cl43 2.34, Cl53 2.43, Cl60 2.44, Cl45 2.50, Cl32 2.51, Cl30 2.52", "Co10": "Cl59 2.22, Cl58 2.27, Cl57 2.29, Cl56 2.29", "Co16": "Cl60 2.22, Cl61 2.27, Cl47 2.29, Cl45 2.29"}, "moments_muB": {"cell": 69.0, "sizes on the other Co": "2.60 to 2.64"}, "gap_eV": {"r²SCAN+rVV10": 1.39, "HSE06-D3(BJ)": 3.7}, "dipole_e_Å": 0.09, "positions_Å": "Co7 14.15 7.48 11.44; Co10 18.08 11.65 13.58; Co16 11.62 7.37 13.58; Co23 16.99 9.37 11.44; Cl43 14.69 9.75 11.33; Cl59 17.01 9.72 13.85; Cl60 13.81 7.60 13.85"}, {"state": "CoCl₂(PEt₃)₂", "formula": "CoP₂C₁₂H₃₀Cl₂", "other_starts_relaxed_by_dft_lie_higher_by_eV": [0.08, 0.11, 0.2], "bonded_neighbours_Å": {"Co1": "Cl2 2.20, Cl3 2.20, P26 2.29, P4 2.29"}, "bader_charges_e": {"Co1": 0.9, "Cl2": -0.67, "Cl3": -0.67, "P4": 1.66, "P26": 1.66}, "moments_muB": {"molecule": 3.0, "Co1": 2.42, "Cl2": 0.17, "Cl3": 0.17}, "homo_lumo_gap_eV": {"r²SCAN+rVV10": 1.75, "HSE06-D3(BJ)": 3.87}, "positions_Å": "Co1 10.51 9.68 8.26; Cl2 10.62 11.67 7.34; Cl3 10.46 7.81 7.09; P4 12.46 9.51 9.47; C5 12.46 8.38 10.92; C6 13.75 8.31 11.73; C7 13.80 8.86 8.40; C8 13.93 9.63 7.09; C9 13.11 11.10 10.08; C10 12.18 11.76 11.10; H11 11.62 8.69 11.55; H12 12.19 7.40 10.52; H13 14.00 9.28 12.16; H14 13.64 7.61 12.56; H15 14.59 7.98 11.12; H16 14.74 8.86 8.96; H17 13.53 7.81 8.20; H18 14.73 9.19 6.48; H19 14.18 10.68 7.26; H20 13.01 9.59 6.52; H21 14.11 10.95 10.49; H22 13.20 11.74 9.20; H23 12.05 11.14 11.99; H24 12.59 12.72 11.43; H25 11.20 11.94 10.66; P26 8.50 9.70 9.36; C27 8.41 10.62 10.95; C28 7.07 10.60 11.68; C29 7.22 10.49 8.32; C30 7.16 9.89 6.91; C31 7.82 8.04 9.73; C32 8.70 7.25 10.69; H33 9.20 10.24 11.59; H34 8.70 11.65 10.70; H35 6.79 9.59 11.97; H36 7.13 11.19 12.60; H37 6.27 11.01 11.07; H38 6.25 10.41 8.81; H39 7.49 11.54 8.26; H40 6.40 10.40 6.32; H41 6.91 8.83 6.93; H42 8.12 10.00 6.40; H43 6.80 8.14 10.11; H44 7.77 7.52 8.77; H45 8.79 7.74 11.66; H46 8.28 6.26 10.87; H47 9.70 7.12 10.28"}, {"state": "CoCl₂", "formula": "CoCl₂", "bonded_neighbours_Å": {"Co1": "Cl2 2.06, Cl3 2.06"}, "bader_charges_e": {"Co1": 1.06, "Cl3": -0.53}, "moments_muB": {"molecule": 3.0, "Co1": 2.58, "Cl2": 0.21, "Cl3": 0.21}}]}, "notes_on_the_results": {"doubts": ["In the surface with 2 PEt₃ on its Co atom the ligands come within 3.0 Å of their periodic images, so its energy is that of a crowded layer."]}, "run_times": ["r²SCAN+rVV10 relaxation in our DFT code, with the learned potential PET-MAD choosing the steps, 21 runs (69 to 116 atoms): 333 to 3,120 s each on 16 vCPUs (AMD EPYC, Intel Xeon).", "r²SCAN+rVV10 single point in our DFT code, with a search for lower electronic states, 21 runs (69 to 116 atoms): 234 to 3,171 s each on 16 vCPUs (AMD EPYC, AMD EPYC 9755, Intel Xeon, Intel Xeon 6975P-C).", "search for low forms with the learned potential PET-MAD and D3(BJ), 9 runs (69 to 116 atoms): 965 to 3,017 s each on 16 vCPUs (AMD EPYC, Intel Xeon).", "search for low forms with the learned potential PET-MAD and D3(BJ) (72 atoms): 906 s on 32 vCPUs (Intel Xeon).", "rev-vdW-DF2 single point in our DFT code, with a search for lower electronic states, 5 runs (69 to 116 atoms): 100 to 739 s each on 16 vCPUs (AMD EPYC, Intel Xeon).", "RPBE single point in our DFT code, with a search for lower electronic states, 5 runs (69 to 116 atoms): 73 to 335 s each on 16 vCPUs (AMD EPYC, Intel Xeon).", "HSE06-D3(BJ) single point in our DFT code, with a search for lower electronic states, 4 runs (69 to 116 atoms): 38 to 58 s each on one H100.", "ωB97M-V single point in our DFT code, with a search for lower electronic states, 3 runs (69 to 72 atoms): 124 to 126 s each on one H200.", "anneals by molecular dynamics, and relaxations with a learned potential, and not DFT, 4 runs (69 to 116 atoms): 107 to 139 s each on one shared H100.", "ωB97M-V single point in our DFT code, with a search for lower electronic states (116 atoms): 170 s on one H100.", "search for a molecule's low forms with the learned potential OrbMol-v2, 3 runs (3 to 47 atoms): 11 to 522 s each on 8 vCPUs (AMD EPYC, Intel Xeon).", "r²SCAN+rVV10 relaxation of a molecule in our DFT code, with the learned potential OrbMol-v2 choosing the steps, 7 runs (3 to 47 atoms): 30 to 1,862 s each on 16 vCPUs (AMD EPYC, Intel Xeon).", "r²SCAN+rVV10 single point of a molecule in our DFT code, with a search for lower electronic states, 3 runs (3 to 22 atoms): 62 to 79 s each on 8 vCPUs (AMD EPYC).", "rev-vdW-DF2 single point of a molecule in our DFT code, with a search for lower electronic states, 2 runs (3 to 22 atoms): 40 s each on 8 vCPUs (AMD EPYC).", "RPBE single point of a molecule in our DFT code, with a search for lower electronic states, 2 runs (3 to 22 atoms): 18 to 25 s each on 8 vCPUs (AMD EPYC).", "HSE06-D3(BJ) single point of a molecule in our DFT code, with a search for lower electronic states, 2 runs (3 to 22 atoms): 15 to 17 s each on one H200.", "ωB97M-V single point of a molecule in our DFT code, with a search for lower electronic states, 2 runs (3 to 22 atoms): 21 to 27 s each on one H200.", "r²SCAN+rVV10 single point of a molecule in our DFT code, with a search for lower electronic states, 4 runs (47 atoms): 222 to 378 s each on 16 vCPUs (Intel Xeon).", "rev-vdW-DF2 single point of a molecule in our DFT code, with a search for lower electronic states (47 atoms): 289 s on 16 vCPUs (Intel Xeon).", "RPBE single point of a molecule in our DFT code, with a search for lower electronic states (47 atoms): 71 s on 16 vCPUs (AMD EPYC).", "HSE06-D3(BJ) single point of a molecule in our DFT code, with a search for lower electronic states (47 atoms): 22 s on one H100.", "ωB97M-V single point of a molecule in our DFT code, with a search for lower electronic states (47 atoms): 55 s on one H100.", "HSE06-D3(BJ) single point in our DFT code, with a search for lower electronic states (69 atoms): 52 s on one H200.", "r²SCAN+rVV10 single point of the bulk crystal in our DFT code, with a search for lower electronic states (3 atoms): 8 s on 16 vCPUs (AMD EPYC).", "rev-vdW-DF2 single point of the bulk crystal in our DFT code, with a search for lower electronic states (3 atoms): 6 s on 16 vCPUs (AMD EPYC).", "RPBE single point of the bulk crystal in our DFT code, with a search for lower electronic states (3 atoms): 6 s on 16 vCPUs (AMD EPYC).", "HSE06-D3(BJ) single point of the bulk crystal in our DFT code, with a search for lower electronic states (3 atoms): 100 s on 16 vCPUs (AMD EPYC).", "ωB97M-V single point of the bulk crystal in our DFT code, with a search for lower electronic states (3 atoms): 30 s on one H200."]}